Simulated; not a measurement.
{"formula": "Rb4Re6S13", "space_group": "C2/c", "property": "Bader charges", "method": {"name": "r²SCAN+rVV10, with Bader's analysis of the density", "program": "our DFT code", "known_error": "In our tests on over 100 crystals, our DFT code's and VASP's mean charges of an element differed by 0.01 e in the median, and by about 0.3 e at most, in perchlorates, where our DFT code's match a calculation with all the electrons."}, "notes": ["Sites are numbered by element in the order of the structure's list, and are given only where an element's atoms differ by 0.05 e or more.", "A Bader charge is not an oxidation state: in a salt it's usually smaller, and in an alloy it also counts how the atoms share the space.", "Our own script averages the atoms' charges, and gives any maximum of the density on a bond between two like atoms of a non-metal or metalloid to those atoms.", "The values leave out spin–orbit coupling.", "The remaining notes are on the crystal's structure and ground state.", "The gap in r²SCAN+rVV10 is typically 20 to 30% too narrow, by our tests."], "values": {"mean_charges_e": {"Rb": 0.84, "Re": 0.99, "S": -0.71}, "charges_of_unlike_sites_e": {"S1": -0.98, "S2": -0.53, "S3": -0.78, "S4": -0.57, "S5": -0.78, "S6": -0.78, "S7": -0.71}, "mean_basin_volumes_Å3": {"Rb": 28.1, "Re": 13.3, "S": 27.3}}, "structure": {"cell": {"a": 9.69, "b": 16.722, "c": 13.952, "beta": 99.53}, "sites": [["Rb", "8f", 0.227, 0.0289, 0.3379], ["Rb", "8f", 0.2354, 0.3617, 0.3833], ["Re", "8f", 0.1211, 0.2213, 0.0761], ["Re", "8f", 0.1355, 0.2097, 0.8912], ["Re", "8f", 0.1659, 0.3489, 0.9791], ["S", "4e", 0, 0.8582, 0.25], ["S", "8f", 0.052, 0.1911, 0.3224], ["S", "8f", 0.0541, 0.2794, 0.5496], ["S", "8f", 0.061, 0.4834, 0.9465], ["S", "8f", 0.0993, 0.0954, 0.991], ["S", "8f", 0.1535, 0.3505, 0.1494], ["S", "8f", 0.1848, 0.3312, 0.811]], "relaxed_in": "r²SCAN+rVV10", "starting_structure": "a calculated one from the Materials Project"}, "ground_state": {"method": "r²SCAN+rVV10", "program": "our DFT code", "energy_above_hull_meV_per_atom": 4, "magnetic_order": "none"}, "run_times": {"this_property": ["Our DFT code, r²SCAN+rVV10 single point with Bader charges (46 atoms, 45 k-points): 62 s on 16 vCPUs (AMD EPYC)."]}}